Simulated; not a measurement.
{"step": "TaCp(CO)2* → Ta(CO)2* + (Cp)*", "abbreviations": {"Cp": "cyclopentadienyl, C5H5"}, "face": "Al₃Ta(110)", "about": "Part of a network of reactions for the thermal atomic layer deposition of Al3Ta on itself. The slab was cut from the crystal at rev-vdW-DF2's lattice (a = 3.846, c = 8.550 Å), and is 8.1 Å thick, with its lowest 57% of atoms held and Al outermost. In rev-vdW-DF2 it had the lowest surface energy of 23 endings of 9 low-index faces that aren't polar, each in its smallest cell, at chemical potentials midway between those of the film's equilibria with its two neighbouring solids. In rev-vdW-DF2's tests of this slab with Cl, CO and an adatom, a finer k-mesh than the energies' moved an energy of adsorption by up to 0.01 eV (0.7%), a wider cell (where the site was the same) by 0.01 eV (0.6%), and more held layers by 0.04 eV (2.3%), where the percentages are of those energies' mean size.", "method": "Plane-wave PAW DFT in our DFT code. rev-vdW-DF2 made the structures and vibrations, from starts that learned potentials proposed, and r²SCAN+rVV10, optB88-vdW and RPBE are single points on those structures. optB88-vdW is close kin to rev-vdW-DF2, so their agreement shows little, and RPBE has no dispersion, so it binds large fragments too weakly. A star marks what is adsorbed. Each fragment is alone in its cell on a clean face, where a film that grows is crowded and rough. Energies are electronic, with no zero-point energy unless they say so. The slab is Al88Ta24, with its lowest 64 atoms held, in a cell of 1.86 nm² by 25 Å, with a dipole correction. Its k-mesh is 2×2 shifted for structures and 3×3 shifted for energies, which are extrapolated from a Gaussian smearing of 0.2 eV. Each energy had a search for lower electronic states. rev-vdW-DF2's also tested for a magnet, and the other methods have spin only where it found one. Wavenumbers are with the slab held still, so by the reduced mass the stretch of a bond to one of its atoms is too low, by up to about half where that atom is much the lighter. Reactants and products are each at their lowest found, and apart, from runs that aren't among those timed here. Atoms count as bonded within 1.22 times the sum of their covalent radii plus 0.1 Å, and hollows of different stacking aren't told apart.", "search": "The learned potential PET-MAD began 32 scans, and refined the lowest, which it also tried at 24 other places. Another learned potential climbed from 32 copies of the lowest tops. DFT tried 3 of the lowest paths, and a lower one may exist. Moves between sites and conformers are taken to be faster than the step. One calculator jumped between all these structures, which is the likely cause of any warning on its trajectory's energy.", "known_errors": ["Against 15 barriers of small molecules on Ru, Rh, Ir and NiAl, derived from measurements (three are those of functionals that match molecular beams, one of them RPBE), the mean absolute error was 0.41 eV (46% of the mean size) in rev-vdW-DF2, 0.50 (55%) in r²SCAN+rVV10, 0.35 (39%) in optB88-vdW and 0.16 (18%) in RPBE. On average rev-vdW-DF2 put the 7 from the gas 0.56 eV (77%) too low, the 5 splittings on the surface 0.29 eV (31%) too low and the 3 recombinations 0.28 eV (22%) too high. In rev-vdW-DF2, 29 differences between them of over 0.2 eV (0.87 on average) were 58% off, and 86% had the right sign. So rev-vdW-DF2 missed our pass mark (0.2 eV and 25%, with differences under 50% off and 85% right in sign). RPBE met it. Trends between faces are barely tested. No measured case had a halogen, a precursor or a large ligand, or was on Mo or a silicide.", "In all 26 whole reactions that were checked against tabulated enthalpies (of metal halides, carbonyls and RuO₄), all four methods put the way from the gaseous precursor to the film too far uphill, by a mean 1.6 to 1.9 eV a molecule (47% to 57% of the mean size). Their spread doesn't show this error, and how it's shared among the steps is unknown.", "A random 162 steps were searched again on PET-MAD alone, about three times as hard and from another seed. In rev-vdW-DF2 its top was over 0.1 eV lower (about 14% of a typical barrier) in 24, and that much higher in 11. Only 10 of the lower ones were converged saddles that lead to the products, and those were at most 0.5 eV lower.", "As a test of the program alone, VASP made r²SCAN+rVV10 single points on the same structures for 1099 steps of smaller fragments without spin. Its barriers differed from our DFT code's by a mean 0.004 eV (0.6% of their mean size), and by at most 0.03."], "outcome": "The top is a saddle that was converged on DFT's forces, with a negative curvature along its mode. DFT relaxations from its two sides gave the structures before and after it. Those could stop at 0.05 eV/Å, so either may be a shelf and no true minimum. It's the highest point of a path of several stages, not all of which DFT followed.", "top_above_the_reactants_eV": {"rev-vdW-DF2": 1.89, "r²SCAN+rVV10": 2.18, "optB88-vdW": 1.82, "RPBE": 1.63, "range": "0.55 eV, 29% of their mean size (0.36 eV without RPBE)"}, "reaction_energy_eV": {"rev-vdW-DF2": 1.22, "r²SCAN+rVV10": 1.52, "optB88-vdW": 1.15, "RPBE": 0.92, "range": "0.60 eV, 50% of their mean size (0.37 eV without RPBE)", "signs": "agree"}, "rates": {"about": "By transition-state theory, at kT/h over the highest in free energy of the top and the two sides, with no tunnelling, diffusion or count of equivalent paths. Where two fragments meet, a constant is per site, and is to be multiplied by both coverages. The adsorbate's atoms vibrate harmonically on a rigid slab, with imaginary modes and those under 50 cm⁻¹ raised to that, which understates the entropy of what is loosely bound.", "°C": [200, 300, 400], "forward": {"rev-vdW-DF2_zero_point_change_to_the_top_eV": -0.08, "rev-vdW-DF2_prefactor_over_the_top_at_300_°C_per_s": "2.6e+14", "log10_rate_constant_per_s": {"rev-vdW-DF2": [-5.0, -1.5, 1.0], "r²SCAN+rVV10": [-8.0, -4.0, -1.2], "optB88-vdW": [-4.2, -0.8, 1.5], "RPBE": [-2.2, 0.8, 2.9], "range": [5.8, 4.8, 4.1], "range_without_RPBE": [3.8, 3.2, 2.7]}}, "backward": {"rev-vdW-DF2_zero_point_change_to_the_top_eV": -0.02, "rev-vdW-DF2_prefactor_over_the_top_at_300_°C_per_s": "1.1e+12", "log10_rate_constant_per_s": {"rev-vdW-DF2": [5.0, 6.3, 7.1], "r²SCAN+rVV10": [5.2, 6.4, 7.2], "optB88-vdW": [5.1, 6.3, 7.2], "RPBE": [4.6, 5.9, 6.8], "range": [0.6, 0.5, 0.4], "range_without_RPBE": [0.2, 0.1, 0.1]}}}, "in_rev-vdW-DF2": {"apart": {"TaCp(CO)2*": "Ta to 2 Al and 1 Ta; C to 2 Al (×2); O to 1 Al (×2)", "Ta(CO)2*": "Ta to 4 Al and 1 Ta", "(Cp)*": "C to 1 Al (×2)"}, "along_the_path": {"before": {"eV_against_the_top_on_the_structures_mesh": -0.51, "parting_Ta1–C10_Å": 2.52, "bonded": "Ta to 4 Al and 1 Ta; C to 1 Al (×2)"}, "top": {"eV_against_the_top_on_the_structures_mesh": 0.0, "parting_Ta1–C10_Å": 3.32, "bonded": "Ta to 5 Al and 1 Ta; C to 1 Al"}, "after": {"eV_against_the_top_on_the_structures_mesh": -0.64, "parting_Ta1–C10_Å": 4.88, "bonded": "Ta to 4 Al and 1 Ta; C to 1 Al (×3)"}}, "at_the_top": {"bonds_to_the_slab_Å": {"Ta1–Ta(s)": [2.67], "Ta1–Al(s)": [2.68, 2.82, 2.86, 3.02, 3.28], "C2–Al(s)": [2.18]}, "own_bonds_Å": {"C2–C4": 1.45, "C4–C6": 1.39, "C6–C8": 1.42, "C2–C10": 1.45, "C8–C10": 1.4, "Ta1–C12": 2.07, "C12–O13": 1.17, "Ta1–C14": 2.06, "C14–O15": 1.17}, "bader_charge_e": -1.25, "bader_charges_e": {"Ta1": 0.54, "C2": -0.45, "C4": -0.12, "C6": -0.04, "C8": -0.05, "C10": -0.11, "C12": 0.54, "O13": -1.11, "C14": 0.57, "O15": -1.13}, "work_function_eV": {"clean": 4.01, "with_it": 4.53}, "d_band_centre_of_the_bonded_atoms_when_clean_eV": 0.47, "largest_move_of_a_slab_atom_Å": 0.25, "wavenumbers_cm-1": "53i 43 56 60 65 77 85 89 110 114 134 169 254 385 399 407 418 459 477 581 591 682 726 768 795 809 838 873 955 985 1029 1047 1099 1224 1298 1347 1390 1450 1835 1864 2934 3064 3087 3113 3127", "structure_Å": "Ta1 0.00 0.00 1.29; C2 -1.41 4.00 2.42; H3 -0.48 4.56 2.56; C4 -2.72 4.56 2.71; H5 -2.94 5.63 2.75; C6 -3.59 3.52 3.03; H7 -4.65 3.62 3.24; C8 -2.86 2.30 3.02; H9 -3.25 1.32 3.28; C10 -1.53 2.59 2.70; H11 -0.67 1.91 2.83; C12 -1.31 -0.95 2.59; O13 -2.00 -1.43 3.40; C14 1.44 -1.08 2.29; O15 2.25 -1.71 2.85; Ta(s) 0.36 -0.19 -1.36; Al(s) -1.76 1.55 -1.00; Al(s) 0.69 2.44 0.05; Al(s) 0.13 -2.61 0.12; Al(s) -2.17 -1.04 0.09; Al(s) 2.70 0.67 0.11; Al(s) -1.55 4.02 0.24"}}, "notes": ["Whatever has over nine atoms other than H is in a wider cell than the rest. Each energy is taken against its own cell's clean slab."], "run_times": ["a search for a fragment's poses with the learned potential PET-MAD (127 atoms): 1,750 s on 16 vCPUs (Intel Xeon).", "a search for a step's saddles with the learned potential PET-MAD (127 atoms): 2,889 s on 16 vCPUs (Intel Xeon).", "rev-vdW-DF2 search for a saddle and its ends in our DFT code, with the learned potential PET-MAD choosing the steps, 2 runs (127 atoms): 1,344 to 1,663 s each on 16 vCPUs (AMD EPYC).", "rev-vdW-DF2 relaxation of a slab in our DFT code (112 atoms): 74 s on 16 vCPUs (AMD EPYC).", "rev-vdW-DF2 single point on a slab in our DFT code, with a search for lower electronic states, 3 runs (112 to 127 atoms): 47 to 677 s each on 16 vCPUs (AMD EPYC, Intel Xeon).", "r²SCAN+rVV10 single point on a slab in our DFT code, with a search for lower electronic states, 2 runs (112 to 127 atoms): 154 to 374 s each on 16 vCPUs (AMD EPYC, Intel Xeon).", "optB88-vdW single point on a slab in our DFT code, with a search for lower electronic states, 2 runs (112 to 127 atoms): 84 to 85 s each on 16 vCPUs (AMD EPYC).", "RPBE single point on a slab in our DFT code, with a search for lower electronic states, 2 runs (112 to 127 atoms): 47 to 195 s each on 16 vCPUs (AMD EPYC, Intel Xeon).", "searches for saddles and their ends with a learned potential, and not DFT (127 atoms): 36 s on one shared H100.", "rev-vdW-DF2 force constants of an adsorbate by finite differences in our DFT code, 3 runs (127 atoms): 1,415 to 3,701 s each on 16 vCPUs (Intel Xeon)."]}